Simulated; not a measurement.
{"what": "The passage of one P atom through monolayer 1H-WSe₂ with one Se vacancy in the upper face.", "series": ["Non-metal atoms through monolayer 1H-WSe₂ with one Se vacancy in the upper face (the atom changes)", "P atoms through openings in monolayer 1H-WSe₂ (the opening changes)", "P atoms through sheets with one chalcogen vacancy in the upper face (the sheet changes)"], "method": "Plane-wave PAW DFT in VASP 6.6.1, with Gaussian smearing of 0.01 eV, and a correction of the energy for the cell's dipole. Structures, and every value that names no other method, are from r²SCAN+rVV10 on Γ alone, at its own lattice constant. Structures, paths and vibrations are on quicker settings (450 eV, coarser grids and softer datasets), and the values under energies are single points at 500 eV. At each minimum and top the next lower total moment was tried too. So was the next higher, if the free guest and the empty sheet have that much, if moments were opposed, or if the gap for turning a spin was under 1.2 eV. Where a low-lying state had two or more unpaired electrons on separate atoms, one start with those opposed was tried as well. The values of HSE06+D3(BJ), rev-vdW-DF2, RPBE+D3(0) are single points at those structures, from r²SCAN+rVV10's lowest spin state and any of another total within 0.4 eV, and not their own minima or saddles. D3 is added by the library dftd3, with no three-body term. Each value under energies includes the change that r²SCAN+rVV10 gave on a shifted 2×2 k-mesh. The periodic cell is neutral, with one guest, and the sheet free-standing, with no substrate or field. Spin is collinear, with no spin–orbit coupling. Energies are static, with no zero-point or thermal terms, except where they say so.", "search": "The learned potential PET-MAD-S 1.6 proposed the structures: it dropped the atom on up to ten spots of each face (or of one, where they're alike) and put it at 16 random places in the sheet, all within 2.5 Å of the defect's middle, and relaxed 13 ways through, of which 2 had their minima relaxed in DFT. The minima and tops given here were then relaxed in r²SCAN+rVV10, with every atom free and the cell fixed, by our own optimiser. A hop's images were roughly relaxed across it, each with a spring to its proposed place, and its saddle was then converged with no spring. A saddle's order was tested only in the guest's own vibrations. The atom was also dropped into the widest channel in r²SCAN+rVV10 itself, and straight over the potential's best landing if that lay within the sheet and no other drop had reached it. The path is the lowest over all those hops, which may be joined through copies by symmetry. Hops that looked far lower than the highest weren't climbed. No path was tried on which the atom stays behind in place of one of the sheet's, or carries one away, so a lower route may exist.", "lab_check": "This kind missed its only measured barrier: r²SCAN+rVV10 gives 4.2 eV for H through flat graphene, four times the 1.0 eV that one lab infers for it (Sun et al., arXiv:1912.09220), perhaps of another process. H's binding to graphene is within 3% of a value inferred from its lifetime on graphite, and Si's bond in graphene's vacancy within 4% of its imaged length. Six of seven observed sites or moments are right. The exception is H on h-BN, which is seen on B in a thin film, and here rests unbonded. Nothing is checked for the chalcogenides, or for a barrier at a defect.", "known_errors": "The search can miss a lower path or minimum. Two random cases that were searched again, harder and from another seed, gave the same within 1 meV, which is too few to say how often. The cell's size is still untested for atoms. The other functionals are at the main one's lattice constant, so part of their spread is strain. In graphene and h-BN, RPBE gains about 0.8 eV for each Å by which the sheet's bonds lengthen in all, which can be most of a low barrier, and rev-vdW-DF2 a third of that. ", "definitions": "A minimum counts if the guest has pulled none of the sheet's atoms from its place and lies within 3.3 Å of the defect's axis, or else only where no other was found. A landing is the lowest such one that an atom dropped from that side relaxed into, which can lie within the sheet, or any lower one on the paths at over 2.2 Å from the middle on that side, if the way from there has the same top. A barrier is the path's top over that landing, so it leaves out the energy to get away again afterwards. The binding energy is the free atom's and the empty sheet's, less that of the deepest minimum that counts, which needn't lie on the path. A height is over the sheet's middle plane, as that lies about the atom.", "empty_sheet": {"cell": "W27Se53", "lattice_constant_A": 3.304, "faces_are_alike": false, "widest_straight_channel_radius_to_the_nuclei_A": 1.82, "cell_moment_muB": 0, "gap_between_the_cells_levels_at_Γ_eV": {"r²SCAN+rVV10": 1.35, "HSE06+D3(BJ)": 1.74}, "about": "It was relaxed from the lowest form that an earlier search, in our DFT code, had found from starts near the plain cut. One whose atoms have hopped to other sites could be lower.", "largest_move_as_the_opening_relaxed_A": 0.2}, "free_atom_moment_muB": {"r²SCAN+rVV10": 3.0, "HSE06+D3(BJ)": 3.0, "rev-vdW-DF2": 3.0, "RPBE+D3(0)": 3.0}, "outcome": "In r²SCAN+rVV10 the top lies 0.9 eV over the free atom, so a landed atom leaves the sheet more easily than it passes, unless leaving has as high a barrier, which wasn't calculated. The top isn't a saddle, but the lowest point nearby at which the states of 1 and 3 μB cross in r²SCAN+rVV10, so this path changes its total spin there, and no rate is given. Only those two were calculated there. Each functional's energy is the mean of the two, with the weights at which r²SCAN+rVV10's forces cancel, and the top's moments, gaps and charge are those of the state of 3 μB.", "energies": {"barrier_from_above_eV": {"r²SCAN+rVV10": 5.79, "HSE06+D3(BJ)": 5.99, "rev-vdW-DF2": 5.58, "RPBE+D3(0)": 5.55}, "barrier_from_below_eV": {"r²SCAN+rVV10": 1.26, "HSE06+D3(BJ)": 1.14, "rev-vdW-DF2": 1.12, "RPBE+D3(0)": 1.29}, "binding_energy_eV": {"r²SCAN+rVV10": 4.88, "HSE06+D3(BJ)": 5.34, "rev-vdW-DF2": 5.0, "RPBE+D3(0)": 4.74}, "top_over_the_free_atom_eV": {"r²SCAN+rVV10": 0.91, "HSE06+D3(BJ)": 0.65, "rev-vdW-DF2": 0.59, "RPBE+D3(0)": 0.81}, "deepest_minimum_over_an_adatom_on_the_perfect_sheet_eV": {"r²SCAN+rVV10": -4.5, "HSE06+D3(BJ)": -4.82, "rev-vdW-DF2": -4.42, "RPBE+D3(0)": -4.2}, "top_over_an_adatom_on_the_perfect_sheet_eV": {"r²SCAN+rVV10": 1.28, "HSE06+D3(BJ)": 1.17, "rev-vdW-DF2": 1.16, "RPBE+D3(0)": 1.35}}, "agreement": {"barrier_from_above": "The 4 functionals span 0.44 eV (8% of r²SCAN+rVV10's value), and agree on the sign.", "binding_energy": "The 4 functionals span 0.60 eV (12% of r²SCAN+rVV10's value), and agree on the sign.", "top_over_the_free_atom": "The 4 functionals span 0.32 eV (35% of r²SCAN+rVV10's value), and agree on the sign."}, "landing_from_above": {"height_A": 1.55, "nearest_neighbours_A": {"W": [2.42, 2.44, 2.44]}, "moment_in_the_guest's_paw_sphere_muB": 0.03, "guest_bader_charge_e": -0.59, "largest_move_of_a_sheet_atom_A": 0.13, "cell_moment_muB": {"r²SCAN+rVV10": 1.0, "HSE06+D3(BJ)": 1.0, "rev-vdW-DF2": 1.0, "RPBE+D3(0)": 1.0}, "gap_between_the_cells_levels_at_Γ_eV": {"r²SCAN+rVV10": 0.12, "HSE06+D3(BJ)": 0.29}}, "landing_from_below": {"height_A": -3.93, "nearest_neighbours_A": {"Se": [2.18]}, "moment_in_the_guest's_paw_sphere_muB": 0.38, "guest_bader_charge_e": 0.01, "largest_move_of_a_sheet_atom_A": 0.09, "cell_moment_muB": {"r²SCAN+rVV10": 1.0, "HSE06+D3(BJ)": 1.0, "rev-vdW-DF2": 1.0, "RPBE+D3(0)": 1.0}, "gap_between_the_cells_levels_at_Γ_eV": {"r²SCAN+rVV10": 0.58, "HSE06+D3(BJ)": 1.04}}, "top_of_the_path": {"height_A": -3.04, "nearest_neighbours_A": {"Se": [2.31], "W": [2.7]}, "moment_in_the_guest's_paw_sphere_muB": 0.47, "guest_bader_charge_e": 0.02, "largest_move_of_a_sheet_atom_A": 0.4, "cell_moment_muB": {"r²SCAN+rVV10": 3.0, "HSE06+D3(BJ)": 3.0, "rev-vdW-DF2": 3.0, "RPBE+D3(0)": 3.0}, "gap_between_the_cells_levels_at_Γ_eV": {"r²SCAN+rVV10": 0.28, "HSE06+D3(BJ)": 0.64}, "energy_of_deforming_the_sheet_alone_eV": 0.95}, "path": {"about": "From above to below, in r²SCAN+rVV10 on the quicker settings and the coarser mesh. Energies count from the landing from above, and the images' include the smearing's entropy. Images are only roughly relaxed, on springs, and can lie a few per cent over a saddle. Of two humps in a hop that mirror each other only one was climbed.", "steps": [{"minimum_eV": 0.0, "height_A": 1.55, "nearest_neighbours_A": {"W": [2.42, 2.44, 2.44]}}, {"hop": "climbed", "top_eV": 5.12, "images_height_A": [1.55, 1.28, 1.02, 0.75, 0.49, 0.12, -0.23, -0.42, -0.52, -0.22, -0.05, 0.18], "images_eV": [0.0, 0.33, 2.16, 3.78, 4.15, 4.1, 4.69, 5.12, 4.98, 5.1, 4.91, 4.61], "images_cell_moment_muB": [1.0, 1.0, 1.0, 1.0, 1.0, 1.0, 1.0, 1.0, 1.0, 1.0, 1.0, 1.0], "its_dips_relaxed": [{"minimum_eV": 4.97, "height_A": -0.51, "nearest_neighbours_A": {"W": [2.21, 2.31, 2.43], "Se": [2.26]}}]}, {"minimum_eV": 4.61, "height_A": 0.18, "nearest_neighbours_A": {"Se": [2.33], "W": [2.34, 2.42, 2.51]}}, {"hop": "climbed", "top_eV": 5.85, "images_height_A": [0.18, -0.11, -0.26, -0.55, -0.95, -1.45, -1.88, -2.08, -2.39, -2.56, -2.81, -3.04, -3.11], "images_eV": [4.61, 4.87, 5.12, 5.02, 5.33, 5.71, 5.7, 5.46, 5.63, 5.31, 5.48, 5.85, 5.83], "images_cell_moment_muB": [1.0, 1.0, 1.0, 1.0, 1.0, 1.0, 1.0, 1.0, 1.0, 1.0, 1.0, 3.0, 3.0], "its_top_is_a_crossing_of_the_states_of_muB": [1, 3], "its_dips_relaxed": [{"minimum_eV": 4.97, "height_A": -0.52, "nearest_neighbours_A": {"W": [2.21, 2.31, 2.43], "Se": [2.26]}}, {"minimum_eV": 2.35, "height_A": -1.45, "nearest_neighbours_A": {"Se": [2.12], "W": [2.41, 2.44, 2.45]}}]}, {"minimum_eV": 5.83, "height_A": -3.11, "nearest_neighbours_A": {"Se": [2.48, 2.5, 2.56], "W": [2.78]}}, {"hop": "climbed", "top_eV": "at one of its ends", "images_height_A": [-3.11, -3.14, -3.56, -3.74, -3.86, -3.93], "images_eV": [5.83, 5.77, 5.23, 4.84, 4.66, 4.61], "images_cell_moment_muB": [3.0, 1.0, 1.0, 1.0, 1.0, 1.0]}, {"minimum_eV": 4.61, "height_A": -3.93, "nearest_neighbours_A": {"Se": [2.18]}}], "crosses_this_far_from_the_axis_A": 1.8, "higher_paths_tops_eV": [5.95]}, "structures": {"about": "Cartesian positions in Å, from r²SCAN+rVV10, of the guest and then of 24 of the sheet's atoms about its way.", "cell": [[14.869, 8.585, 0.0], [-14.869, 8.585, 0.0], [0.0, 0.0, 17.0]], "empty": ["W 3.27 -1.89 -0.04", "W 1.53 0.89 -0.10", "Se 3.18 0.00 1.61", "Se 3.29 0.02 -1.70", "W 4.93 0.96 0.00", "W -1.53 0.89 -0.10", "Se 0.00 0.00 -1.87", "Se -1.59 2.75 1.61", "Se -1.66 2.84 -1.70", "W 0.00 3.77 -0.04", "Se 1.59 2.75 1.61", "Se 1.66 2.84 -1.70", "Se 0.00 5.67 1.66", "W 3.29 3.79 0.00", "Se 4.94 2.85 1.68", "Se 4.96 2.86 -1.65", "W -3.27 -1.89 -0.04", "Se -1.59 -2.76 1.61", "Se -1.62 -2.86 -1.70", "W 0.00 -1.77 -0.10", "Se 1.59 -2.76 1.61", "Se 1.62 -2.86 -1.70", "Se -3.18 0.00 1.61", "Se -3.29 0.02 -1.70"], "landing_from_above": ["P 0.00 0.00 1.53", "W 3.32 -1.92 0.00", "W 1.61 0.96 -0.03", "Se 3.27 0.01 1.64", "Se 3.30 -0.01 -1.66", "W 4.95 0.96 0.00", "W -1.60 0.92 -0.03", "Se 0.00 0.00 -1.74", "Se -1.64 2.84 1.64", "Se -1.65 2.87 -1.67", "W 0.01 3.82 -0.01", "Se 1.64 2.84 1.66", "Se 1.65 2.88 -1.69", "Se 0.00 5.72 1.66", "W 3.31 3.81 -0.01", "Se 4.95 2.86 1.66", "Se 4.96 2.86 -1.66", "W -3.30 -1.91 -0.01", "Se -1.64 -2.85 1.66", "Se -1.67 -2.87 -1.69", "W -0.03 -1.88 -0.03", "Se 1.63 -2.83 1.64", "Se 1.66 -2.86 -1.66", "Se -3.27 0.00 1.64", "Se -3.31 -0.01 -1.67"], "landing_from_below": ["P 0.02 0.02 -3.97", "W 3.26 -1.89 -0.04", "W 1.58 0.90 -0.10", "Se 3.19 0.00 1.62", "Se 3.30 0.02 -1.71", "W 4.93 0.95 0.00", "W -1.58 0.92 -0.08", "Se -0.01 0.00 -1.79", "Se -1.60 2.78 1.64", "Se -1.67 2.84 -1.70", "W -0.01 3.77 -0.03", "Se 1.60 2.76 1.62", "Se 1.67 2.84 -1.70", "Se 0.00 5.67 1.65", "W 3.29 3.80 0.00", "Se 4.94 2.85 1.67", "Se 4.96 2.86 -1.65", "W -3.26 -1.88 -0.03", "Se -1.59 -2.77 1.62", "Se -1.62 -2.86 -1.70", "W 0.02 -1.82 -0.09", "Se 1.60 -2.77 1.63", "Se 1.63 -2.87 -1.71", "Se -3.20 0.00 1.63", "Se -3.29 0.03 -1.69"], "top_of_the_path": ["P 1.81 1.25 -3.12", "W 3.30 -1.96 -0.06", "W 1.64 0.97 -0.44", "Se 3.14 0.04 1.43", "Se 3.51 -0.15 -1.79", "W 4.98 0.95 -0.07", "W -1.58 0.85 -0.13", "Se -0.14 -0.08 -1.93", "Se -1.58 2.72 1.60", "Se -1.71 2.85 -1.72", "W -0.05 3.83 -0.08", "Se 1.60 2.71 1.42", "Se 1.64 3.19 -1.87", "Se 0.00 5.66 1.66", "W 3.32 3.83 -0.07", "Se 4.92 2.84 1.63", "Se 5.00 2.88 -1.71", "W -3.29 -1.90 -0.02", "Se -1.60 -2.75 1.64", "Se -1.66 -2.90 -1.69", "W -0.06 -1.79 -0.12", "Se 1.57 -2.73 1.61", "Se 1.62 -2.90 -1.70", "Se -3.18 -0.01 1.63", "Se -3.34 0.01 -1.70"]}, "run_times": ["r²SCAN+rVV10 relaxations of the perfect sheet's unit in VASP, at eight lattice constants (3 atoms): 619 s on 32 vCPUs (AMD EPYC).", "r²SCAN+rVV10 relaxation in VASP, with any trials of other spin states, 15 runs (80 to 81 atoms): 667 to 12,915 s each on 32 vCPUs (AMD EPYC, Intel Xeon).", "a search for resting places and paths, by the learned potential PET-MAD-S 1.6 (81 atoms): 1,589 s on 8 vCPUs (AMD EPYC).", "r²SCAN+rVV10 relaxation of one image across its path, in VASP, 33 runs (81 atoms): 2,809 to 12,851 s each on 16 vCPUs (AMD EPYC, Intel Xeon).", "r²SCAN+rVV10 search for a saddle in VASP, with the guest's vibrations and any trials of other spin states there, 3 runs (81 atoms): 3,162 to 5,719 s each on 32 vCPUs (AMD EPYC, Intel Xeon).", "r²SCAN+rVV10 search for the lowest crossing of two spin states, in VASP, 2 runs (81 atoms): 4,660 to 17,650 s each on 32 vCPUs (Intel Xeon).", "r²SCAN+rVV10 search for a saddle in VASP, which didn't settle (81 atoms): 22,712 s on 32 vCPUs (Intel Xeon).", "single points in VASP, with any trials of other spin states, by r²SCAN+rVV10, rev-vdW-DF2, RPBE+D3(0), 6 runs (1 to 81 atoms): 775 to 19,229 s each on 16 vCPUs (AMD EPYC, Intel Xeon).", "single points in VASP, with any trials of other spin states, by r²SCAN+rVV10, HSE06+D3(BJ), 5 runs (80 to 81 atoms): 3,101 to 7,518 s each on 32 vCPUs (AMD EPYC, Intel Xeon).", "single points in VASP, with any trials of other spin states, by r²SCAN+rVV10 (80 atoms): 2,257 s on 16 vCPUs (AMD EPYC).", "single points of the free guest in VASP, with no result as it ran out of memory: 418 s on 8 vCPUs (AMD EPYC).", "single points in VASP, with any trials of other spin states, by r²SCAN+rVV10, HSE06+D3(BJ) (1 atoms): 514 s on 8 vCPUs (AMD EPYC).", "single points in VASP, with any trials of other spin states, by r²SCAN+rVV10 (1 atoms): 112 s on 8 vCPUs (AMD EPYC)."]}